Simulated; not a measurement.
{"series": "Core levels after adsorption of AlCl3 on AlN(0001)", "what_changes": "how the surface is ended", "about": "These values are gathered from the members' own records, and the series may have further members that aren't given here. A pair of members is compared in the methods that have both. The methods disagree on it if two put it in opposite orders, each by more than any stated margin, and it's otherwise too close to tell if one is within that margin. Signs are counted likewise. A percentage is null where the mean size is within the margin. Agreement between methods doesn't show that they're right.", "quantities": [{"quantity": "Al 2p3/2 binding energy from the clean face's vacuum level, in eV", "methods_and_checks": ["Plane-wave PAW DFT in VASP 6.6.1, as the difference of total energies with and without a core hole, corrected on a surface for the hole's periodic images. Each functional takes the same structure, which r²SCAN+rVV10 in our DFT code relaxed, mostly from a learned potential's proposal. Each element's binding energies are tied to one measured line, so the functionals' agreement on their size shows little, and it's their changes between members that test them. The runs have a frozen core, and on our test molecules r²SCAN's 2p shifts of Al, Si, P and S were on average 6 to 7% larger than all-electron PySCF's, by up to 0.6 eV, and some metals' were off by as large a share or more. A small shift whose initial- and final-state parts nearly cancel can be off by a larger one. A member with unlike atoms of an element gives the sort that its note names. Unless the quantity names an element, that atom can be of another element from one member to the next, as the one that binds comes first. Outside metals each face has its own zero, its vacuum level, so a change of binding energy between faces includes that of their potentials, and spectra wouldn't show it as it stands. Members can differ in their site and coverage, and their own records have the known errors."], "members": [{"member": "AlN(0001), with three F for every four top Al atoms", "note": "2p3/2 of Al in AlCl3, bonded to 3 Cl, and to 2 F of the surface; its own record has a doubt; its sort is unchecked against measurements", "r²SCAN": 82.46, "HSE06": 82.49, "PBEsol": 82.14}, {"member": "AlN(0001), with NH₂ on three in four of the top Al atoms and NH₃ on the rest", "note": "2p3/2 of Al in AlCl3, bonded to 3 Cl, and to 3 N of the surface; its own record has a doubt; its sort is unchecked against measurements", "r²SCAN": 77.63, "HSE06": 77.54, "PBEsol": 77.39}, {"member": "AlN(0001), with OH on three in four of the top Al atoms and H₂O on the rest", "note": "2p3/2 of Al in AlCl3, bonded to 3 Cl, and to 3 O of the surface; its own record has a doubt; its sort is unchecked against measurements", "r²SCAN": 79.34, "HSE06": 79.27, "PBEsol": 79.02}], "agreement": {"margin": 0.1, "all methods": {"on_each_member's_sign": {"agree": 3, "disagree": 0}, "on_each_pair's_order": {"agree": 3, "disagree": 0}}, "HSE06 against r²SCAN": {"on_each_member's_sign": {"agree": 3, "disagree": 0}, "on_each_pair's_order": {"agree": 3, "disagree": 0}, "mean_difference": -0.0433, "mean_absolute_difference_as_percent_of_the_mean_size": 0.1, "mean_absolute_difference_in_changes_between_members_as_percent_of_their_mean_size": 2.5}, "PBEsol against r²SCAN": {"on_each_member's_sign": {"agree": 3, "disagree": 0}, "on_each_pair's_order": {"agree": 3, "disagree": 0}, "mean_difference": -0.293, "mean_absolute_difference_as_percent_of_the_mean_size": 0.4, "mean_absolute_difference_in_changes_between_members_as_percent_of_their_mean_size": 1.7}}}, {"quantity": "shift from free AlCl3's Al bonded to 3 Cl, in eV", "methods_and_checks": ["Plane-wave PAW DFT in VASP 6.6.1, as the difference of total energies with and without a core hole, corrected on a surface for the hole's periodic images. Each functional takes the same structure, which r²SCAN+rVV10 in our DFT code relaxed, mostly from a learned potential's proposal. Each element's binding energies are tied to one measured line, so the functionals' agreement on their size shows little, and it's their changes between members that test them. The runs have a frozen core, and on our test molecules r²SCAN's 2p shifts of Al, Si, P and S were on average 6 to 7% larger than all-electron PySCF's, by up to 0.6 eV, and some metals' were off by as large a share or more. A small shift whose initial- and final-state parts nearly cancel can be off by a larger one. A member with unlike atoms of an element gives the sort that its note names. Unless the quantity names an element, that atom can be of another element from one member to the next, as the one that binds comes first. Outside metals each face has its own zero, its vacuum level, so a change of binding energy between faces includes that of their potentials, and spectra wouldn't show it as it stands. Members can differ in their site and coverage, and their own records have the known errors."], "members": [{"member": "AlN(0001), with three F for every four top Al atoms", "note": "2p3/2 of Al in AlCl3, bonded to 3 Cl, and to 2 F of the surface; counted from free AlCl3's Al bonded to 3 Cl; its own record has a doubt; its sort is unchecked against measurements", "r²SCAN": -0.18, "HSE06": -0.15, "PBEsol": -0.26}, {"member": "AlN(0001), with NH₂ on three in four of the top Al atoms and NH₃ on the rest", "note": "2p3/2 of Al in AlCl3, bonded to 3 Cl, and to 3 N of the surface; counted from free AlCl3's Al bonded to 3 Cl; its own record has a doubt; its sort is unchecked against measurements", "r²SCAN": -5.01, "HSE06": -5.1, "PBEsol": -5.02}, {"member": "AlN(0001), with OH on three in four of the top Al atoms and H₂O on the rest", "note": "2p3/2 of Al in AlCl3, bonded to 3 Cl, and to 3 O of the surface; counted from free AlCl3's Al bonded to 3 Cl; its own record has a doubt; its sort is unchecked against measurements", "r²SCAN": -3.3, "HSE06": -3.36, "PBEsol": -3.38}], "agreement": {"margin": 0.1, "all methods": {"on_each_member's_sign": {"agree": 3, "disagree": 0}, "on_each_pair's_order": {"agree": 3, "disagree": 0}}, "HSE06 against r²SCAN": {"on_each_member's_sign": {"agree": 3, "disagree": 0}, "on_each_pair's_order": {"agree": 3, "disagree": 0}, "mean_difference": -0.04, "mean_absolute_difference_as_percent_of_the_mean_size": 2.1, "mean_absolute_difference_in_changes_between_members_as_percent_of_their_mean_size": 2.5}, "PBEsol against r²SCAN": {"on_each_member's_sign": {"agree": 3, "disagree": 0}, "on_each_pair's_order": {"agree": 3, "disagree": 0}, "mean_difference": -0.0567, "mean_absolute_difference_as_percent_of_the_mean_size": 2.0, "mean_absolute_difference_in_changes_between_members_as_percent_of_their_mean_size": 1.4}}}, {"quantity": "Cl 2p3/2 binding energy from the clean face's vacuum level, in eV", "methods_and_checks": ["Plane-wave PAW DFT in VASP 6.6.1, as the difference of total energies with and without a core hole, corrected on a surface for the hole's periodic images. Each functional takes the same structure, which r²SCAN+rVV10 in our DFT code relaxed, mostly from a learned potential's proposal. Each element's binding energies are tied to one measured line, so the functionals' agreement on their size shows little, and it's their changes between members that test them. The runs have a frozen core, and on our test molecules r²SCAN's 2p shifts of Al, Si, P and S were on average 6 to 7% larger than all-electron PySCF's, by up to 0.6 eV, and some metals' were off by as large a share or more. A small shift whose initial- and final-state parts nearly cancel can be off by a larger one. A member with unlike atoms of an element gives the sort that its note names. Unless the quantity names an element, that atom can be of another element from one member to the next, as the one that binds comes first. Outside metals each face has its own zero, its vacuum level, so a change of binding energy between faces includes that of their potentials, and spectra wouldn't show it as it stands. Members can differ in their site and coverage, and their own records have the known errors."], "members": [{"member": "AlN(0001), with three F for every four top Al atoms", "note": "2p3/2 of Cl in AlCl3, bonded to Al, and to Al of the surface; the mean of 1 at 205.30 and 1 at 205.69 in r²SCAN; its own record has a doubt; its sort is unchecked against measurements", "r²SCAN": 205.49, "HSE06": 205.51, "PBEsol": 205.49}, {"member": "AlN(0001), with NH₂ on three in four of the top Al atoms and NH₃ on the rest", "note": "2p3/2 of Cl in AlCl3, bonded to Al; its own record has a doubt; its sort is unchecked against measurements", "r²SCAN": 201.35, "HSE06": 201.29, "PBEsol": 201.48}, {"member": "AlN(0001), with OH on three in four of the top Al atoms and H₂O on the rest", "note": "2p3/2 of Cl in AlCl3, bonded to Al; its own record has a doubt; its sort is unchecked against measurements", "r²SCAN": 202.63, "HSE06": 202.59, "PBEsol": 202.7}], "agreement": {"margin": 0.1, "all methods": {"on_each_member's_sign": {"agree": 3, "disagree": 0}, "on_each_pair's_order": {"agree": 3, "disagree": 0}}, "HSE06 against r²SCAN": {"on_each_member's_sign": {"agree": 3, "disagree": 0}, "on_each_pair's_order": {"agree": 3, "disagree": 0}, "mean_difference": -0.0267, "mean_absolute_difference_as_percent_of_the_mean_size": 0.0, "mean_absolute_difference_in_changes_between_members_as_percent_of_their_mean_size": 1.9}, "PBEsol against r²SCAN": {"on_each_member's_sign": {"agree": 3, "disagree": 0}, "on_each_pair's_order": {"agree": 3, "disagree": 0}, "mean_difference": 0.0667, "mean_absolute_difference_as_percent_of_the_mean_size": 0.0, "mean_absolute_difference_in_changes_between_members_as_percent_of_their_mean_size": 3.1}}}, {"quantity": "shift from free AlCl3's Cl bonded to Al, in eV", "methods_and_checks": ["Plane-wave PAW DFT in VASP 6.6.1, as the difference of total energies with and without a core hole, corrected on a surface for the hole's periodic images. Each functional takes the same structure, which r²SCAN+rVV10 in our DFT code relaxed, mostly from a learned potential's proposal. Each element's binding energies are tied to one measured line, so the functionals' agreement on their size shows little, and it's their changes between members that test them. The runs have a frozen core, and on our test molecules r²SCAN's 2p shifts of Al, Si, P and S were on average 6 to 7% larger than all-electron PySCF's, by up to 0.6 eV, and some metals' were off by as large a share or more. A small shift whose initial- and final-state parts nearly cancel can be off by a larger one. A member with unlike atoms of an element gives the sort that its note names. Unless the quantity names an element, that atom can be of another element from one member to the next, as the one that binds comes first. Outside metals each face has its own zero, its vacuum level, so a change of binding energy between faces includes that of their potentials, and spectra wouldn't show it as it stands. Members can differ in their site and coverage, and their own records have the known errors."], "members": [{"member": "AlN(0001), with three F for every four top Al atoms", "note": "2p3/2 of Cl in AlCl3, bonded to Al, and to Al of the surface; the mean of 1 at -1.13 and 1 at -0.74 in r²SCAN; counted from free AlCl3's Cl bonded to Al; its own record has a doubt; its sort is unchecked against measurements", "r²SCAN": -0.94, "HSE06": -0.92, "PBEsol": -0.95}, {"member": "AlN(0001), with NH₂ on three in four of the top Al atoms and NH₃ on the rest", "note": "2p3/2 of Cl in AlCl3, bonded to Al; counted from free AlCl3's Cl bonded to Al; its own record has a doubt; its sort is unchecked against measurements", "r²SCAN": -5.08, "HSE06": -5.14, "PBEsol": -4.96}, {"member": "AlN(0001), with OH on three in four of the top Al atoms and H₂O on the rest", "note": "2p3/2 of Cl in AlCl3, bonded to Al; counted from free AlCl3's Cl bonded to Al; its own record has a doubt; its sort is unchecked against measurements", "r²SCAN": -3.8, "HSE06": -3.84, "PBEsol": -3.75}], "agreement": {"margin": 0.1, "all methods": {"on_each_member's_sign": {"agree": 3, "disagree": 0}, "on_each_pair's_order": {"agree": 3, "disagree": 0}}, "HSE06 against r²SCAN": {"on_each_member's_sign": {"agree": 3, "disagree": 0}, "on_each_pair's_order": {"agree": 3, "disagree": 0}, "mean_difference": -0.0267, "mean_absolute_difference_as_percent_of_the_mean_size": 1.2, "mean_absolute_difference_in_changes_between_members_as_percent_of_their_mean_size": 1.9}, "PBEsol against r²SCAN": {"on_each_member's_sign": {"agree": 3, "disagree": 0}, "on_each_pair's_order": {"agree": 3, "disagree": 0}, "mean_difference": 0.0533, "mean_absolute_difference_as_percent_of_the_mean_size": 1.8, "mean_absolute_difference_in_changes_between_members_as_percent_of_their_mean_size": 3.1}}}, {"quantity": "shift from the substrate's own line, of a surface atom that the species has changed, in eV", "methods_and_checks": ["Plane-wave PAW DFT in VASP 6.6.1, as the difference of total energies with and without a core hole, corrected on a surface for the hole's periodic images. Each functional takes the same structure, which r²SCAN+rVV10 in our DFT code relaxed, mostly from a learned potential's proposal. Each element's binding energies are tied to one measured line, so the functionals' agreement on their size shows little, and it's their changes between members that test them. The runs have a frozen core, and on our test molecules r²SCAN's 2p shifts of Al, Si, P and S were on average 6 to 7% larger than all-electron PySCF's, by up to 0.6 eV, and some metals' were off by as large a share or more. A small shift whose initial- and final-state parts nearly cancel can be off by a larger one. A member with unlike atoms of an element gives the sort that its note names. Unless the quantity names an element, that atom can be of another element from one member to the next, as the one that binds comes first. Outside metals each face has its own zero, its vacuum level, so a change of binding energy between faces includes that of their potentials, and spectra wouldn't show it as it stands. Members can differ in their site and coverage, and their own records have the known errors."], "members": [{"member": "AlN(0001), with three F for every four top Al atoms", "note": "2p3/2 of surface Al bonded to 3 N, and to Cl of the species; its own record has a doubt; its sort is unchecked against measurements. Its polar slab has a field that, by a PBEsol test of one ending, lowers the top's lines against the substrate's own by roughly 0.55 eV, which can be most of a shift.", "r²SCAN": 0.17, "HSE06": 0.17, "PBEsol": 0.14}, {"member": "AlN(0001), with NH₂ on three in four of the top Al atoms and NH₃ on the rest", "note": "1s of surface N bonded to 2 H and Al, and to Al of the species; its own record has a doubt; its sort is unchecked against measurements. Its polar slab has a field that, by a PBEsol test of one ending, lowers the top's lines against the substrate's own by roughly 0.55 eV, which can be most of a shift.", "r²SCAN": 1.25, "HSE06": 1.19, "PBEsol": 1.11}], "agreement": {"margin": 0.1, "all methods": {"on_each_member's_sign": {"agree": 2, "disagree": 0}, "on_each_pair's_order": {"agree": 1, "disagree": 0}}, "HSE06 against r²SCAN": {"on_each_member's_sign": {"agree": 2, "disagree": 0}, "on_each_pair's_order": {"agree": 1, "disagree": 0}, "mean_difference": -0.03, "mean_absolute_difference_as_percent_of_the_mean_size": 4.2, "mean_absolute_difference_in_changes_between_members_as_percent_of_their_mean_size": 5.6}, "PBEsol against r²SCAN": {"on_each_member's_sign": {"agree": 2, "disagree": 0}, "on_each_pair's_order": {"agree": 1, "disagree": 0}, "mean_difference": -0.085, "mean_absolute_difference_as_percent_of_the_mean_size": 12.0, "mean_absolute_difference_in_changes_between_members_as_percent_of_their_mean_size": 10.2}}}]}